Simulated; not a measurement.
{"formula": "Y4Ir3Ge", "space_group": "Pmm2", "property": "relaxed structure and formation energy", "method": {"name": "r²SCAN", "program": "our DFT code", "known_error": "On alloys and other crystals with few anions or none in our tests, it missed measured formation enthalpies by 0.05 eV per atom and volumes by 1.5% on average. Its competing phases and elements may have used any of our builds. Put on one zero, their energies agreed within 0.13 meV per atom in nine of ten, but about one magnetic run in fifty ended in another state."}, "notes": ["A learned potential took the relaxation's first steps, and DFT finished it. No distortion of lower symmetry was looked for, except any that an order of spins or orbitals brings, so the crystal may be unstable against one.", "The values with spin–orbit coupling rest on a further run, with no atom moved. All the others leave it out. In our tests on six compounds, our DFT code and VASP differed by 0.01 eV per atom on average in the coupling's effect on the formation energy.", "The hull is built from a list of measured and predicted phases of these elements, in the same method. Most of those were relaxed by a learned potential and then loosely by DFT, which in a few left the potential's cell as it was.", "In our tests the cohesive energies of 22 transition metals missed by 0.4 eV per atom on average, and a compound carries its elements' errors in proportion.", "The states at the Fermi level are averaged over about 0.1 eV.", "A label such as Y1 counts that element's sites, in the structure's order.", "The formation energy is relative to hcp Y (ferromagnetic in r²SCAN, unlike the real metal; the moments lower that metal by about 40 meV per Y atom), fcc Ir and diamond Ge.", "Our list of phases has no other structure of this formula, so none was compared."], "structure": {"cell": {"a": 3.972, "b": 4.168, "c": 10.572}, "sites": [["Y", "1a", 0, 0, 0], ["Y", "1b", 0, 0.5, 0.2929], ["Y", "1c", 0.5, 0, 0.5005], ["Y", "1d", 0.5, 0.5, 0.7811], ["Ir", "1a", 0, 0, 0.7274], ["Ir", "1b", 0, 0.5, 0.5673], ["Ir", "1c", 0.5, 0, 0.215], ["Ge", "1d", 0.5, 0.5, 0.073]], "relaxed_in": "r²SCAN", "before_relaxation": {"source": "a calculated one from the Alexandria database", "space_group": "Pmm2", "cell": {"a": 3.953, "b": 4.24, "c": 10.6}, "sites": [["Y", "1a", 0, 0, 0], ["Y", "1b", 0, 0.5, 0.2939], ["Y", "1c", 0.5, 0, 0.5011], ["Y", "1d", 0.5, 0.5, 0.7815], ["Ir", "1a", 0, 0, 0.727], ["Ir", "1b", 0, 0.5, 0.5671], ["Ir", "1c", 0.5, 0, 0.2147], ["Ge", "1d", 0.5, 0.5, 0.0727]]}}, "values": {"formation_energy_eV_per_atom": -0.875, "energy_above_hull_meV_per_atom": 42, "cohesive_energy_eV_per_atom": 6.09, "band_gap_eV": 0.0, "states_at_fermi_level_per_eV_per_atom": 0.49, "unenhanced_sommerfeld_coefficient_mJ_per_K2_per_mol_of_atoms": 1.14, "density_g_per_cm3": 9.54, "volume_Å3_per_atom": 21.88, "magnetic_order": "none", "formation_energy_with_spin_orbit_eV_per_atom": -0.858, "band_gap_with_spin_orbit_eV": 0.0, "states_at_fermi_level_with_spin_orbit_per_eV_per_atom": 0.51, "dimensions_of_bonding": 3, "is_polar": true, "nearest_neighbours_Å": {"Ir–Ge": 2.57, "Ir–Ir": 2.68, "Y–Ir": 2.88}, "neighbours": {"Y1": "3 Ir (1 at 2.88 and 2 at 3.02 Å), 4 Ge at 2.98 Å and 6 Y (4 at 3.69 and 2 at 3.73 Å)", "Y2": "5 Ir (1 at 2.90 and 4 at 2.99 Å), 2 Ge at 3.06 Å and 4 Y at 3.62 Å", "Y3": "7 Ir (4 at 2.96, 1 at 3.02 and 2 at 3.11 Å) and 6 Y at 3.62 Å", "Y4": "6 Ir (4 at 2.93 and 2 at 3.01 Å), 1 Ge at 3.09 Å and 6 Y (2 at 3.62 and 4 at 3.69 Å)", "Ir1 and Ir2": "2 Ir at 2.68 Å and 7 Y at 2.88 to 3.11 Å", "Ir3": "2 Ge at 2.57 Å (108° apart) and 7 Y (4 at 2.99 and 3 at 3.02 Å)", "Ge": "2 Ir at 2.57 Å (108° apart) and 7 Y (4 at 2.98, 2 at 3.06 and 1 at 3.09 Å)"}, "shortest_distances_of_other_pairs_Å": {"Ge–Ge": 3.97}, "lowest_mixture_of_other_formulas": [{"formula": "Y4Ir3", "space_group": "R-3m", "share_of_atoms": 0.583, "formation_energy_eV_per_atom": -0.859, "structure_is_from": "Alexandria"}, {"formula": "Y3Ir2Ge2", "space_group": "Pbcm", "share_of_atoms": 0.292, "formation_energy_eV_per_atom": -0.99, "structure_is_by_analogy": true}, {"formula": "YIrGe", "space_group": "Pnma", "share_of_atoms": 0.125, "formation_energy_eV_per_atom": -1.017, "structure_is_from": "the Materials Project"}], "energy_above_that_mixture_meV_per_atom": 42}, "notes_on_the_results": {"notes": ["The relaxed crystal is itself among the listed phases, one from Alexandria.", "No lower state came from starting with parallel spins."]}, "run_times": {"relaxation_and_ground_state": ["The learned potential PET-MAD, first guess at the structure, which DFT may not use (8 atoms): 16 s on 4 vCPUs (AMD EPYC).", "Our DFT code, r²SCAN single point, 5 runs (8 atoms): from 8 s (196 k-points, light settings) to 31 s (196 k-points, spin-polarised, light settings) on 4 vCPUs, summing to 96 s.", "Our DFT code, r²SCAN relaxation (8 atoms, 240 k-points, 7 steps): 29 s on 4 vCPUs (Intel Xeon 6975P-C).", "Our DFT code, r²SCAN single point with band energies (8 atoms, 240 k-points, bands at 243 k-points): 28 s on 4 vCPUs (Intel Xeon 6975P-C).", "Our DFT code, r²SCAN single point with density of states (8 atoms, 120 k-points, 960-point k-mesh for the density of states): 13 s on 16 vCPUs (AMD EPYC).", "Our DFT code, r²SCAN+SOC single point with density of states (8 atoms, 120 k-points, 960-point k-mesh for the density of states): 44 s on 16 vCPUs (AMD EPYC).", "Together these used 26 vCPU-minutes."]}}